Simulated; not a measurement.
{"property": "segregation of a dopant, solute or vacancy to a planar fault", "host": "Re", "host_structure": "hcp", "fault": "I2 stacking fault on (0 0 0 1)", "guest": "Li on a site of Re", "series": ["Guests on sites of Re at the I2 stacking fault on (0 0 0 1) in hcp Re"], "definition": "A segregation energy is that of the cell with the guest at a site, less that with it at the reference, 12.3 Å from the fault's middle. A negative one means that the fault binds the guest.", "method": "r²SCAN, with plane waves and PAW, in a fixed periodic cell of 144 sites, in which the faults lie 27 Å apart and the guest 9.6 Å from its images. The learned potential PET-MAD, which knows no charge, relaxed 15 starts, with the guest or its neighbours pushed off each site. r²SCAN relaxed every atom, from each ideal site, keeping each start's symmetry. The plane waves faded out smoothly about a cutoff of 420 eV, with Gaussian smearing of 0.2 eV, and energies are taken to zero width. It was relaxed on 4×4×1 k-points, and its energy is on 7×7×2. The DFT code's search for lower electronic states ran on each final structure, on the coarser mesh, and included magnetic ones. PBEsol and RPBE repeated the main sites as single points on r²SCAN's structures, at 330 and 330 eV. The structures were scaled by 0.997 for PBEsol and 1.009 for RPBE, which brings the pure host to that functional's own volume. There is no spin–orbit coupling, and no vibration or temperature. Neighbours are listed out to 3.34 Å, or to 1.22 times the nearest one's distance if that is more.", "known_errors": "No segregation energy has been checked directly. The changes that they imply in an intrinsic fault's energy missed their check against four measured alloys of Cu and Ag, with 5 to 10% of solute: all fell, as measured, but the median error was 75% (8 mJ/m²), and the three of Cu fell too far. Wider or longer cells, or denser k-meshes, moved the energies of ten substitutional solutes in nonmagnetic elemental metals by 0.005 eV (5%) on average, and at most by 0.02. Larger cells weren't tried in compounds. A search with three times the starts and no symmetry changed one of 13 cases drawn at random, none of them an interstitial, by over 0.01 eV. That was Ni in TiN, by 0.06, which can leave its site in several directions. A metal's expansion is an estimate, corrected by the finer mesh's stress and a guessed stiffness, and can differ by 0.05 Å from its relaxed structure's.", "segregation_energy_on_the_site_nearest_the_fault's_middle_eV": {"r2SCAN": -0.054, "PBEsol": 0.004, "RPBE": -0.026}, "agreement": "A method is within 0.01 of zero, so the sign is unsure. They span 0.058, or 207% of their mean size.", "lowest_site_near_the_fault": {"height_ang": -3.36, "segregation_energy_eV": {"r2SCAN": -0.088, "PBEsol": -0.046, "RPBE": -0.067}}, "sites": [{"height_ang": -1.11, "segregation_energy_eV": {"r2SCAN": -0.054, "PBEsol": 0.004, "RPBE": -0.026}, "r2SCAN": {"without_the_guest": {"stacking": "cubic", "neighbours_ang": "3 Re at 2.731, 9 Re at 2.759", "bader_charge_e": -0.03}, "neighbours_ang": "3 Re at 2.734, 3 Re at 2.763, 6 Re at 2.782", "move_off_the_site_ang": 0.04, "bader_charge_e": 0.83, "segregation_on_the_coarser_mesh_eV": -0.054}}, {"height_ang": -3.36, "segregation_energy_eV": {"r2SCAN": -0.088, "PBEsol": -0.046, "RPBE": -0.067}, "r2SCAN": {"without_the_guest": {"stacking": "hexagonal", "neighbours_ang": "3 Re at 2.728, 9 Re at 2.759", "bader_charge_e": 0.03}, "neighbours_ang": "3 Re at 2.726, 3 Re at 2.760, 6 Re at 2.771", "move_off_the_site_ang": 0.07, "bader_charge_e": 0.82, "segregation_on_the_coarser_mesh_eV": -0.07}}, {"height_ang": -5.58, "segregation_energy_eV": {"r2SCAN": 0.028}, "r2SCAN": {"without_the_guest": {"stacking": "hexagonal", "neighbours_ang": "3 Re at 2.728, 3 Re at 2.749, 6 Re at 2.759", "bader_charge_e": 0.0}, "neighbours_ang": "6 Re at 2.725, 6 Re at 2.766", "move_off_the_site_ang": 0.01, "bader_charge_e": 0.82, "segregation_on_the_coarser_mesh_eV": 0.037}}, {"height_ang": -10.04, "segregation_energy_eV": {"r2SCAN": 0.02}, "r2SCAN": {"without_the_guest": {"stacking": "hexagonal", "neighbours_ang": "3 Re at 2.735, 3 Re at 2.747, 6 Re at 2.759", "bader_charge_e": 0.0}, "neighbours_ang": "4 Re at 2.722, 2 Re at 2.725, 6 Re at 2.764", "move_off_the_site_ang": 0.01, "bader_charge_e": 0.82, "segregation_on_the_coarser_mesh_eV": 0.026}}, {"height_ang": -12.28, "role": "the reference", "stands_at_eV": 0.0, "r2SCAN": {"without_the_guest": {"stacking": "hexagonal", "neighbours_ang": "3 Re at 2.735, 3 Re at 2.747, 6 Re at 2.759", "bader_charge_e": 0.0}, "neighbours_ang": "4 Re at 2.722, 2 Re at 2.726, 6 Re at 2.763", "move_off_the_site_ang": 0.01, "bader_charge_e": 0.82}}], "change_in_the_fault's_energy_for_each_percent_of_those_sites_mJ_per_m2": {"about": "It's an estimate for dilute guests spread at random, with no segregation. One part sums the energies on the 6 atomic planes of Re nearest the fault, and is uncertain by about 2.9, from the reference alone. The other is from the clean fault's energies in the DFT code under biaxial strains of ±2%, as each per cent changes the lattice by −0.048%, taken as alike along all axes.", "r2SCAN": -5.4, "its_parts": {"from_the_sites": -5.5, "from_the_lattice": 0.2}}, "relaxation_volume_at_the_reference_from_the_cell's_pressure_r2SCAN_ang3": -2.1, "clean_fault_r2SCAN": {"energy_mJ_per_m2": 201, "expansion_along_the_normal_ang": 0.01, "volume_for_each_site_ang3": 14.71}, "perfect_crystal_r2SCAN": {"space_group": "P6_3/mmc (194)", "unstrained_cell_to_which_the_indices_refer": {"a_ang": 2.759, "b_ang": 2.759, "c_ang": 4.461, "alpha": 90.0, "beta": 90.0, "gamma": 120.0}, "bulk_modulus_at_fixed_shape_and_sites_GPa": 387}, "structures_r2SCAN": {"about": "The atoms are those nearest the guest, in Å from it, with z along the fault's normal.", "cell_ang": [[8.276, -4.778, 0.0], [0.0, 9.557, 0.0], [-1.379, -0.796, 26.776]], "at_a_height_of_-1.11_ang": ["Li 0.000 0.000 0.000", "Re -0.001 -1.614 2.206", "Re -1.399 0.806 2.206", "Re 1.397 0.806 2.209", "Re -1.352 -0.781 -2.278", "Re 0.001 1.560 -2.281", "Re 1.351 -0.779 -2.281", "Re 1.392 2.407 -0.069", "Re 2.780 0.002 -0.069", "Re 1.385 -2.411 -0.067", "Re -1.395 2.405 -0.067", "Re -1.392 -2.410 -0.068", "Re -2.783 0.000 -0.068", "Re 2.730 -1.576 2.155", "Re 0.000 3.152 2.155", "Re -2.732 -1.577 2.155", "Re 0.000 -3.192 -2.282", "Re -2.764 1.596 -2.282", "Re 2.766 1.597 -2.285", "Re -0.004 -0.002 -4.604", "Re -1.382 -0.798 4.414", "Re -0.005 1.588 4.428", "Re 1.373 -0.799 4.428", "Re 4.128 2.383 -0.018", "Re 1.379 -4.008 2.185", "Re -2.782 3.198 2.185", "Re -1.384 -4.009 2.184", "Re -4.164 0.806 2.184", "Re -0.002 -4.771 -0.019", "Re -4.133 2.384 -0.019"], "at_the_reference": ["Li 0.000 0.000 0.000", "Re 1.360 0.785 2.219", "Re 1.356 0.783 -2.226", "Re -0.007 -1.577 2.220", "Re -1.369 0.783 2.220", "Re -0.006 -1.573 -2.226", "Re -1.366 0.781 -2.226", "Re 1.352 -2.408 -0.011", "Re -1.410 2.375 -0.011", "Re -1.349 -2.411 -0.010", "Re -2.762 0.037 -0.010", "Re 1.416 2.375 -0.010", "Re 2.765 0.039 -0.010", "Re 2.752 -1.595 2.211", "Re -0.006 3.181 2.211", "Re 2.754 -1.596 -2.224", "Re -0.005 3.183 -2.224", "Re -2.766 -1.597 2.214", "Re -2.768 -1.598 -2.227", "Re -0.003 -0.002 4.521", "Re -0.001 -0.001 -4.557", "Re -4.119 -2.378 -0.002", "Re 0.001 4.759 -0.002", "Re 4.122 -2.378 -0.002", "Re 2.759 3.184 -2.235", "Re 4.137 0.798 -2.235", "Re 1.373 -3.989 2.228", "Re -2.768 3.184 2.228", "Re -1.382 -3.990 2.227", "Re -4.147 0.798 2.227"]}, "run_times": ["r²SCAN relaxation of the perfect crystal, in the DFT code (2 atoms): 23 s on 8 vCPUs (AMD EPYC).", "r²SCAN relaxation of a fault, with single points of it and of the perfect crystal, in the DFT code (12 atoms): 305 s on 16 vCPUs (AMD EPYC).", "a search of a guest's sites and forms on the learned potential PET-MAD (144 atoms): 70 s on 16 vCPUs (AMD EPYC).", "r²SCAN runs of the wide cell without a guest, in the DFT code, 2 runs (144 atoms): 244 to 672 s each on 16 vCPUs (AMD EPYC, Intel Xeon 6975P-C).", "r²SCAN relaxation and single point of a guest at one site, in the DFT code, 5 runs (144 atoms): 2,492 to 7,214 s each on 16 vCPUs (AMD EPYC, Intel Xeon).", "PBEsol search for the perfect crystal's volume, in the DFT code (2 atoms): 11 s on 8 vCPUs (AMD EPYC).", "PBEsol single points on r²SCAN's structures, in the DFT code, 3 runs (144 atoms): 1,070 to 2,522 s each on 16 vCPUs (Intel Xeon, Intel Xeon 6975P-C).", "RPBE search for the perfect crystal's volume, in the DFT code (2 atoms): 14 s on 8 vCPUs (AMD EPYC).", "RPBE single points on r²SCAN's structures, in the DFT code, 3 runs (144 atoms): 728 to 1,408 s each on 16 vCPUs (AMD EPYC, AMD EPYC 9755, Intel Xeon)."]}